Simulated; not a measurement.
{"formula": "SrCo3(PO4)3", "space_group": "Imma", "property": "effective masses", "method": {"name": "r²SCAN+U without spin–orbit coupling or phonons, as the bare bands' conductivity masses, averaged over each edge's carriers at 300 K", "program": "The DFT code and BoltzTraP2 26.3.1"}, "notes": ["A carrier's mass is the harmonic mean over directions.", "The distance to the next band is the least at one k-point, among the states within 0.1 eV of the edge.", "The moments are held in their order, which a real crystal may have lost at 300 K. Another order, even of nearly the same energy, can halve or double a heavy mass.", "Values are capped at 50 mₑ. A heavier mass is only rough, and the interpolation's noise can make it far too light.", "These masses can depend strongly on the U, and with the same U two codes differed by a quarter in one of our tests. Real carriers in such a crystal may hop as small polarons, which are left out.", "The remaining notes are on the crystal's structure and ground state.", "In our tests on oxides, the gap in r²SCAN with a U missed measured ones by 0.5 eV on average, and was about as often too wide as too narrow.", "r²SCAN+U can choose the wrong magnetic order, or give one to a crystal that really has none."], "caution": "Some of these results are doubtful; see the notes after them.", "structure": {"cell": {"a": 10.361, "b": 13.278, "c": 6.549}, "sites": [["Sr", "4e", 0, 0.25, 0.4054], ["Co", "4a", 0, 0, 0], ["Co", "8g", 0.25, 0.6328, 0.25], ["P", "4e", 0, 0.25, 0.914], ["P", "8g", 0.25, 0.072, 0.25], ["O", "8h", 0, 0.1564, 0.0501], ["O", "8i", 0.1177, 0.25, 0.7676], ["O", "16j", 0.1385, 0.0052, 0.798], ["O", "16j", 0.209, 0.1354, 0.4322]], "relaxed_in": "r²SCAN+U (U = 2.3 eV on Co)", "starting_structure": "a guess, made by putting other elements into another crystal's structure, and relaxing or resizing it with learned potentials"}, "values": {"electron_mass_mₑ": 2.5, "electron_masses_by_direction_mₑ": {"along a": 1.4, "along c": 2.1, "along b": "over 50"}, "electron_density_of_states_mass_mₑ": 2.9, "effective_density_of_conduction_states_at_300_K_per_cm3": 1.2e+20, "distance_to_the_next_conduction_band_of_its_spin_eV": 0.22, "hole_mass_mₑ": 4.3, "hole_masses_by_direction_mₑ": {"along c": 2.1, "along a": 5.0, "along b": 39}, "hole_density_of_states_mass_mₑ": 3.7, "effective_density_of_valence_states_at_300_K_per_cm3": 1.8e+20, "distance_to_the_next_valence_band_of_its_spin_eV": 0.0}, "ground_state": {"method": "r²SCAN+U", "program": "dft", "energy_above_hull_meV_per_atom": 0, "magnetic_order": "antiferromagnetic", "kind_of_order_is_decided_in_this_method": false}, "notes_on_the_results": {"notes": ["Electrons: 1.40 mₑ along a, 2.12 along c and over 2100 along b, with a harmonic mean of 2.52. Their density-of-states mass, with all bands and valleys, is 2.91 mₑ. At the edge's own wavevector, the next band of its spin lies 0.39 eV higher. Among the states within 0.1 eV of the edge, that vertical distance falls to about 0.22 eV.", "The gap of these bands, 0.54 eV, is well under HSE06's, 1.52, but HSE06 can overstate the gaps of such compounds, so either may be the nearer.", "The real crystal may be a metal, without these band edges.", "The magnetic cell is twice as large as the crystal's primitive cell. That folds the bands, so the next band can be the same one, brought from another wavevector."], "on_the_method": {"known_error": "We have no test on magnets or on bands as narrow as its holes', whose masses depend strongly on the functional and the U, and whose real carriers often hop as small polarons."}}, "run_times": {"this_property": ["r²SCAN+U single point with band energies, 8 runs (76 atoms, 48 k-points, spin-polarised): from 48 s (bands at 1 k-point) to 7.0 min (bands at 160 k-points) on 16 vCPUs (AMD EPYC), summing to 36 min.", "BoltzTraP2, band interpolation and Boltzmann transport (76 atoms, 20 bands, 265 irreducible k-points): 4 s on 4 vCPUs (Intel Xeon).", "Together these used 9.7 vCPU-hours."]}}